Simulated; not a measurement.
{"formula": "LuCl3", "space_group": "C2/m", "property": "band gap", "method": {"name": "HSE06, without phonons or spin–orbit coupling, but for the values that name the coupling", "program": "dft"}, "notes": ["Coordinates of k are in the reciprocal axes of the conventional cell."], "structure": {"cell": {"a": 6.645, "b": 11.477, "c": 6.317, "beta": 110.34}, "sites": [["Lu", "4g", 0, 0.1664, 0], ["Cl", "4i", 0.2217, 0, 0.2489], ["Cl", "8j", 0.2422, 0.1775, 0.7571]], "relaxed_in": "r²SCAN+rVV10", "starting_structure": "a calculated one from the Alexandria database"}, "values": {"band_gap_eV": 6.16, "gap_type": "indirect", "valence_top_at": "Γ", "conduction_bottom_at": "zone-boundary point k = (0, 1, 0)", "least_direct_gap_eV": 6.26, "least_direct_gap_at": "zone-boundary point k = (0, 1, 0)", "band_gap_with_spin_orbit_eV": 6.13}, "ground_state": {"method": "r²SCAN+rVV10", "program": "dft", "energy_above_hull_meV_per_atom": 0, "band_gap_eV": 5.19, "magnetic_order": "none"}, "notes_on_the_results": {"notes": ["The gap with spin–orbit coupling is HSE06's, less the 0.03 eV that the coupling takes from the gap in r²SCAN on this structure."], "on_the_method": {"known_error": "In our tests on 19 halides to which it gave over 6 eV, HSE06 was 2 eV narrower than the measured gap on average."}}, "run_times": {"this_property": ["HSE06 single point with band energies (8 atoms, 3×3×3 k-mesh, bands at 7 k-points): 10 s on 16 vCPUs (Intel Xeon).", "r²SCAN single point, 2 runs (8 atoms): 8 s (36 k-points) and 22 s (192 k-points) on 4 vCPUs (Intel Xeon).", "r²SCAN single point with band energies, 3 runs (8 atoms, 36 k-points): from 12 s (bands at 19 k-points) to 27 s (bands at 118 k-points) on 4 vCPUs (Intel Xeon), summing to 54 s.", "r²SCAN+SOC single point with band energies (8 atoms, 36 k-points, with a search for the band edges over many further k-points): 10 s on 16 vCPUs (Intel Xeon).", "Together these used 11 vCPU-minutes.", "Of these, the runs added for a study of the band edges with spin–orbit coupling (methods run: r²SCAN, r²SCAN+SOC) used 8.3 vCPU-minutes.", "A calculation may also rest on runs that weren't added for it."]}}